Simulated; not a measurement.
{"formula": "LiTlOs2O8", "space_group": "C2/m", "property": "magnetic ground state among collinear orders", "method": {"name": "r²SCAN", "program": "dft", "known_error": "On oxides and halides that come out as metals without a U in our tests, it told rightly whether a magnet has a net moment or is an antiferromagnet in 25 of 44, and gave moments to 32 of 38 that have no magnetic order. Its competing phases and elements may have used any of our builds. Put on one zero, their energies agreed within 0.13 meV per atom in nine of ten, but about one magnetic run in fifty ended in another state."}, "notes": ["The moments are spins alone, and a site's is that within a sphere whose radius is about 0.4 of its atom's shortest bond.", "A label such as O1 counts that element's sites, in the structure's order.", "The values with spin–orbit coupling rest on a further run, with no atom moved and the spins started along c. All the others leave it out.", "The polarisation is averaged over about 0.1 eV.", "Without a U, r²SCAN can turn an insulating oxide or halide with moments into a metal.", "r²SCAN can give a metal moments that are too large, or that the real one lacks, and can choose the wrong order."], "caution": "Some of these results are doubtful; see the notes after them.", "values": {"magnetic_order": "ferromagnetic", "kind_of_order_is_decided_in_this_method": false, "net_moment_μB_per_formula_unit": 2.0, "magnetisation_T": 0.12, "site_moments_μB": {"Os": 0.29, "O1": 0.08, "O2": 0.1, "O3": 0.1}, "spin_polarisation_at_fermi_level_percent": 100, "whole_band_gap_of_the_insulating_spin_eV": 2.72, "with_spin_orbit": {"sizes_of_spin_moments_μB": {"Os": 0.29}, "net_spin_moment_μB_per_formula_unit": 1.96}, "without_it_on_the_same_k_points": {"sizes_of_spin_moments_μB": {"Os": 0.29}, "net_spin_moment_μB_per_formula_unit": 2.0}, "list_of_orders": [{"order": "parallel spins", "energy_meV_per_magnetic_atom": 0}, {"order": "spins opposed in all of the Os–Os pairs at 3.99 Å, none at 4.81 Å and all at 4.85 Å", "energy_meV_per_magnetic_atom": 0.4}, {"order": "spins opposed in none of the Os–Os pairs at 3.99 Å, all at 4.81 Å and half at 4.85 Å", "energy_meV_per_magnetic_atom": 0.5}, {"order": "spins opposed in all of the Os–Os pairs at 3.99 Å, all at 4.81 Å and half at 4.85 Å", "energy_meV_per_magnetic_atom": 0.5}]}, "structure": {"cell": {"a": 8.377, "b": 5.961, "c": 7.909, "beta": 95.55}, "sites": [["Li", "2a", 0, 0, 0], ["Tl", "2c", 0, 0, 0.5], ["Os", "4i", 0.385, 0, 0.2094], ["O", "4i", 0.2441, 0, 0.0347], ["O", "4i", 0.3252, 0, 0.4144], ["O", "8j", 0.0092, 0.2486, 0.8027]], "relaxed_in": "r²SCAN", "starting_structure": "a calculated one from the Alexandria database"}, "ground_state": {"method": "r²SCAN", "program": "dft", "energy_above_hull_meV_per_atom": 47}, "notes_on_the_results": {"notes": ["By their coarse meshes of k-points, the list's energies can be several meV off.", "The magnetic order is undecided, since the lowest states are too close to rank with confidence. One of them has opposed spins and no net moment, and the values are for another.", "This is the lowest state found from 18 collinear starts. The list's distances and energies, per Os, are from rougher runs with fewer k-points, on the structure relaxed from parallel spins. With the two compared states relaxed and with the full k-points, the best other state (spins opposed in all of the pairs at 3.99 Å, all at 4.81 Å and half at 4.85 Å) lies 0.4 meV per Os higher. The list leaves out further states, from +0.7 up.", "It is a half-metal, with its gap in the minority spin."]}}